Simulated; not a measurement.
{"formula": "TmPS", "space_group": "Pnma", "property": "elastic stiffness", "method": {"name": "r²SCAN, from the stresses under strains of about 1% with the atoms relaxed, at 0 K", "program": "our DFT code", "known_error": "In our tests of r²SCAN on semiconductors and insulators without moments, the bulk modulus was typically 6% from the measured one (167 crystals), and the shear modulus 4%, mostly too high (57)."}, "notes": ["The constants are the independent ones, in Voigt's notation, with x along a and y in the plane of a and b.", "The first three moduli are a polycrystal's, as Hill's means of Reuss's and Voigt's bounds, and they give the sound speeds and the Debye temperature. The hydrostatic bulk modulus is a single crystal's, in the limit of zero pressure. The minimum conductivity is Cahill's estimate of what vibrations alone would carry in the same solid fully disordered, at high temperature, and isn't the crystal's.", "An elastically stable crystal can still have unstable vibrations.", "With 4f held in the core, any softening from those electrons' order or their response to a strain is left out. In our tests on 19 such crystals of trivalent lanthanides, eight of them elements, the bulk modulus was typically 4% from the measured one.", "The remaining notes are on the crystal's structure and ground state.", "Tm is calculated as trivalent, with its 4f electrons held in the core, so their moment and levels are left out. Its PAW file is pslibrary's, regenerated with an added f projector that was set by agreement with VASP.", "Tm's empty 4f level may really lie below the conduction band, and narrow the gap."], "caution": "The crystal's structure or ground state is in some doubt; see the notes after the results.", "values": {"bulk_modulus_GPa": 91.0, "shear_modulus_GPa": 60.8, "young_modulus_GPa": 149, "poisson_ratio": 0.23, "elastically_stable": true, "elastic_constants_GPa": {"C11": 200, "C12": 13.0, "C13": 52.2, "C22": 225, "C23": 42.4, "C33": 178, "C44": 48.4, "C55": 49.4, "C66": 52.2}, "density_g_per_cm3": 6.74, "hydrostatic_bulk_modulus_GPa": 91.0, "bulk_modulus_bounds_GPa": [91.0, 91.0], "shear_modulus_bounds_GPa": [58.5, 63.1], "universal_anisotropy_index": 0.39, "bulk_over_shear_modulus": 1.5, "young_moduli_along_x_y_z_GPa": [185, 215, 158], "linear_compressibilities_along_x_y_z_per_TPa": [3.81, 3.53, 3.65], "longitudinal_sound_speed_km_per_s": 5.05, "transverse_sound_speed_km_per_s": 3.0, "mean_sound_speed_km_per_s": 3.32, "debye_temperature_K": 371, "minimum_lattice_thermal_conductivity_W_per_m_K": 0.86}, "structure": {"cell": {"a": 5.278, "b": 5.251, "c": 16.497}, "sites": [["Tm", "4c", 0.0119, 0.25, 0.1462], ["Tm", "4c", 0.4856, 0.25, 0.8617], ["P", "8d", 0.2095, 0.5355, 0.9974], ["S", "4c", 0.0086, 0.25, 0.3154], ["S", "4c", 0.487, 0.25, 0.6889]], "relaxed_in": "r²SCAN", "starting_structure": "a calculated one from the Materials Project"}, "ground_state": {"method": "r²SCAN", "program": "our DFT code", "energy_above_hull_meV_per_atom": 0, "magnetic_order_without_4f_moments": "none"}, "notes_on_the_results": {"notes": ["The remaining notes are on the crystal's structure and ground state.", "In r²SCAN, a gap as narrow as this crystal's is often half the real one, or less."]}, "run_times": {"this_property": ["Our DFT code, r²SCAN relaxation in a fixed cell for the elastic constants, 7 runs (24 atoms, 120 k-points): from 22 s (3 steps) to 49 s (5 steps) on 16 vCPUs (AMD EPYC), summing to 4.6 min."]}}